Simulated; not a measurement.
{"formula": "Sr6Br5Cl7", "space_group": "Amm2", "property": "refractive index and optical absorption", "method": {"name": "r²SCAN+rVV10 by independent particles, moved to HSE06's gap, without excitons, local fields, phonons or spin–orbit coupling", "program": "dft", "known_error": "In our tests on 54 crystals with direct gaps over 1.2 eV, it missed the refractive index measured below the gap by 3% on average, while Abbe numbers were about a quarter too high, and absorption near the edge was often only half the measured."}, "notes": ["The onsets rest on HSE06's gap, which is too narrow in such halides, and leave out excitons, which lower a real edge and so take back part of that error. In our tests on five, that gap lay from 1.5 eV under the measured edge of absorption to 0.3 above it.", "The remaining notes are on the crystal's structure and ground state.", "The gap of a halide in r²SCAN+rVV10 is typically 25 to 35% too narrow, by our tests."], "structure": {"cell": {"a": 13.592, "b": 9.344, "c": 9.966}, "sites": [["Sr", "2a", 0, 0, 0], ["Sr", "2b", 0.5, 0, 0.485], ["Sr", "4c", 0.1619, 0, 0.4815], ["Sr", "4c", 0.3329, 0, 0.9832], ["Br", "2a", 0, 0, 0.691], ["Br", "4c", 0.3305, 0, 0.6813], ["Br", "4c", 0.332, 0, 0.2858], ["Cl", "2a", 0, 0, 0.2926], ["Cl", "4e", 0.5, 0.1931, 0.9833], ["Cl", "8f", 0.1656, 0.1936, 0.9895]], "relaxed_in": "r²SCAN+rVV10", "starting_structure": "a calculated one from the Alexandria database"}, "values": {"refractive_index_at_long_wavelengths": 1.65, "electronic_permittivity": 2.71, "refractive_index_at_589_nm": 1.67, "refractive_index_at_589_nm_by_polarisation": {"along a": 1.69, "along b": 1.65, "along c": 1.68}, "birefringence_at_long_wavelengths": 0.038, "birefringence_at_589_nm": 0.041, "abbe_number": 41, "onset_of_direct_absorption_at_1_per_μm_eV": 6.35, "onset_above_band_gap_eV": 0.23, "onset_of_direct_absorption_at_10_per_μm_eV": 7.04, "direct_absorption_at_589_nm_per_μm": 0, "efficiency_of_an_ideal_solar_cell_0.5_μm_thick_by_direct_absorption_percent": 0.0}, "ground_state": {"method": "r²SCAN+rVV10", "program": "dft", "energy_above_hull_meV_per_atom": 103, "magnetic_order": "none"}, "notes_on_the_results": {"notes": ["Every transition is moved up by 0.70 eV, which makes the least direct gap 6.13 eV, as in HSE06. That is also its band gap.", "The transition across r²SCAN+rVV10's least direct gap, at Γ, is weak: its Kane energy 2|p|²/m is 0.33 eV, as a mean over polarisations (0.00 along a, 0.99 along b and 0.00 along c). The first transition at that point whose mean Kane energy is 1 eV or more lies 0.12 eV higher.", "Some polarisation reaches 1 per μm at 6.25 eV, and at 6.45 eV all of them do, a spread of 0.20 eV. By axis, it is first reached at 6.45 eV along a, 6.25 eV along b and 6.39 eV along c.", "Up to 13 eV, the mean ε₂, smoothed by 0.1 eV, has a peak of 4.7 at 8.6 eV."]}, "run_times": {"this_property": ["HSE06 single point with band energies (18 atoms, 8 k-points, bands at 4 k-points): 37 s on 16 vCPUs (Intel Xeon).", "r²SCAN+rVV10 single point with independent-particle optics (18 atoms, 32 k-points, 210 bands, k·p interpolation between the k-points): 3.9 min on 4 vCPUs (Intel Xeon).", "r²SCAN+rVV10 single point with independent-particle optics (18 atoms, 32 k-points, 1 k-point for the optics, 88 empty bands): 97 s on 4 vCPUs (Intel Xeon).", "Together these used 32 vCPU-minutes."]}}